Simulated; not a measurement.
{"formula": "KPuO2(CO3)", "space_group": "P6_3/mmc", "property": "refractive index and optical absorption", "method": {"name": "r²SCAN by independent particles, moved to HSE06's gap, without excitons, local fields, phonons or spin–orbit coupling", "program": "dft", "known_error": "We have no test on magnets, and in our tests on 54 other crystals with direct gaps over 1.2 eV, it missed the refractive index measured below the gap by 3% on average."}, "notes": ["Spin–orbit coupling, which is left out, splits a partly filled f shell, and may change the gap and this spectrum markedly.", "The onsets share the error of HSE06's gap. We have no test on such magnets, and in our tests on four magnetic dioxides of actinides HSE06 missed the measured gap by 0.3 eV on average.", "The remaining notes are on the crystal's structure and ground state.", "A partly filled 5f shell has several states in r²SCAN, and a calculation can end in one that is up to 0.1 eV per atom above the lowest, with another gap and another ranking of the magnetic orders.", "r²SCAN puts the filled 5f levels of plutonium too high and the empty ones too low, so the real gap may be much wider than r²SCAN's, as it was by 1.5 to 2 eV in our tests of three dioxides.", "With spin–orbit coupling a gap in r²SCAN is usually too narrow, so it needn't be nearer the real one than the gap without.", "r²SCAN can choose the wrong magnetic order, or give one to a crystal that really has none."], "caution": "Some of these results are doubtful; see the notes after them.", "values": {"refractive_index_at_long_wavelengths": 1.71, "electronic_permittivity": 2.93, "refractive_index_at_589_nm": 1.73, "refractive_index_at_589_nm_by_polarisation": {"across c": 1.66, "along c": 1.85}, "birefringence_at_long_wavelengths": 0.178, "birefringence_at_589_nm": 0.185, "abbe_number": 65, "onset_of_direct_absorption_at_1_per_μm_eV": 5.56, "onset_above_band_gap_eV": 1.02, "onset_of_direct_absorption_at_10_per_μm_eV": 7.3, "direct_absorption_at_589_nm_per_μm": 0, "efficiency_of_an_ideal_solar_cell_0.5_μm_thick_by_direct_absorption_percent": 0.0}, "structure": {"cell": {"a": 5.093, "c": 9.94}, "sites": [["K", "2a", 0, 0, 0], ["Pu", "2c", "1/3", "2/3", 0.25], ["C", "2d", "1/3", "2/3", 0.75], ["O", "4f", "1/3", "2/3", 0.0692], ["O", "6h", 0.8122, 0.6244, 0.25]], "relaxed_in": "r²SCAN", "starting_structure": "a measured one from the Crystallography Open Database"}, "ground_state": {"method": "r²SCAN", "program": "dft", "energy_above_hull_meV_per_atom": 0, "magnetic_order": "antiferromagnetic"}, "notes_on_the_results": {"notes": ["Every transition is moved up by 2.43 eV, which makes the least direct gap 4.61 eV, as in HSE06. The band gap in HSE06 is 4.54 eV, and without phonons nothing is absorbed between the two.", "The transition across r²SCAN's least direct gap is forbidden or nearly so: its Kane energy 2|p|²/m is under 0.01 eV. No transition at that point up to 3.0 eV higher has a mean Kane energy of 1 eV.", "Direct absorption that is under 1 per μm, but can still matter in a thick piece, begins at the least direct gap of 4.61 eV.", "Some polarisation reaches 1 per μm at 4.97 eV, and each has done so by 6.09 eV. But they don't all reach it at once until 7.33 eV. By axis, it is first reached at 5.55 eV across c and 6.09 eV along c.", "Up to 12 eV, the mean ε₂, smoothed, has 5 peaks, of which the lowest in energy and the most prominent are 1.6 at 7.5 eV, 2.4 at 8.8 eV, 4.7 at 10.4 eV and 4.0 at 11.3 eV.", "The shift exceeds the gap that it corrects, so the strength of the absorption near the edge is uncertain. Where that absorption is strong, the index is uncertain too, even at long wavelengths. In a magnet one shift for all transitions is crude, and those within an ion's own shell, which colour many such crystals, are missing. Local fields, which are strong in a molecule or a molecular ion, would lower the index most along its bonds, and can halve the birefringence, though they hardly changed a carbonate's. With Pu, spin–orbit coupling could lower the edge by anything from almost nothing to about 1.2 eV, depending on which states form it. If p, d or f levels of Pu form a band edge, spin–orbit coupling mixes them, which can brighten a weak or forbidden transition, though not one that parity forbids, and can shrink the spread between polarisations. r²SCAN misplaces the f levels of Pu, so the transitions from or to them are unreliable.", "The order of its spins splits polarisations that the given structure makes alike, so the spread of the onsets is unsure, and the birefringence may owe something to that order.", "The remaining notes are on the crystal's structure and ground state.", "The ground state's moments on plutonium are the spins alone, without the orbital moments that spin–orbit coupling brings. The real moments on plutonium, and their order, may be quite different, or they may vanish."]}, "run_times": {"this_property": ["HSE06 single point, 2 runs (32 atoms, 16 k-points, spin-polarised): 5.0 to 5.2 min each on 16 vCPUs (AMD EPYC).", "PBEsol+U single point, 2 runs (32 atoms, 8 k-points, spin-polarised): 15 to 21 s each on 4 vCPUs (AMD EPYC).", "PBEsol+U search for the lowest filling of the orbitals (32 atoms, 8 k-points, spin-polarised, light settings): 68 s on 4 vCPUs (AMD EPYC).", "r²SCAN single point with independent-particle optics, 2 runs (32 atoms, 128 k-points, spin-polarised): 57 s (1 k-point for the optics, 94 empty bands) and 39 min (144 empty bands) on 16 vCPUs (AMD EPYC).", "Together these used 13 vCPU-hours."]}}